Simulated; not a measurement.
{"formula": "TaOF3", "space_group": "Cmcm", "property": "electronic permittivity and Born charges", "method": {"name": "HSE06 perturbation theory, with the ions held, on the structure from r²SCAN+rVV10", "program": "dft", "known_error": "In our tests of HSE06 on 19 crystals without moments, the electronic permittivity was typically 2% from the measured one, and at worst 35% too low."}, "notes": ["The indices and the reflectance, at normal incidence, hold well below the gap and above the vibrations, and the polarisability is by Clausius and Mossotti's relation. A single permittivity is a mean over directions, and the single index and the reflectance follow from the mean electronic permittivity. The principal indices are listed lowest first, and the birefringence is their spread.", "Tensors have x along a and y in the plane of a and b, and a Born tensor is that of the atom at its site's listed position, with a row for each direction of the field. An element's sites are numbered in the structure's order.", "The structure's stability wasn't tested in HSE06.", "The values leave out spin–orbit coupling.", "The remaining notes are on the crystal's structure and ground state.", "In a wide-gap oxide of Ti, V, Nb, Ta, Mo or W, the gap in r²SCAN+rVV10 is typically 0 to 15% below the measured edge of absorption, by our tests."], "structure": {"cell": {"a": 8.191, "b": 5.57, "c": 5.6}, "sites": [["Ta", "4c", 0, 0.2239, 0.25], ["O", "4a", 0, 0, 0], ["F", "4b", 0, 0.5, 0], ["F", "8g", 0.2245, 0.2899, 0.25]], "relaxed_in": "r²SCAN+rVV10", "starting_structure": "a calculated one from the Open Quantum Materials Database"}, "values": {"electronic_permittivity": 2.94, "refractive_index": 1.72, "principal_refractive_indices": [1.603, 1.706, 1.83], "birefringence": 0.227, "reflectance_below_the_gap": 0.069, "electronic_polarisability_Å3_per_formula_unit": 6.0, "electronic_permittivity_tensor": [[2.57, 0, 0], [0, 2.91, 0], [0, 0, 3.35]], "born_charges_e": [{"site": "Ta", "mean": 6.44, "tensor": [[5.2, 0, 0], [0, 6.49, 0], [0, 0, 7.64]]}, {"site": "O", "mean": -2.68, "tensor": [[-0.81, 0, 0], [0, -2.73, -2.04], [0, -3.03, -4.49]]}, {"site": "F1", "mean": -1.56, "tensor": [[-0.58, 0, 0], [0, -2.28, 1.45], [0, 1.21, -1.82]]}, {"site": "F2", "mean": -1.1, "tensor": [[-1.9, -0.32, 0], [-0.41, -0.74, 0], [0, 0, -0.66]]}]}, "ground_state": {"method": "r²SCAN+rVV10", "program": "dft", "energy_above_hull_meV_per_atom": 0, "magnetic_order": "none"}, "notes_on_the_results": {"notes": ["Light that passes straight through the layers has indices of 1.706 and 1.830, which differ by 0.124."]}, "run_times": {"this_property": ["HSE06 single point (10 atoms, 3×3×3 k-mesh): 7 s on 16 vCPUs (AMD EPYC).", "HSE06 DFPT permittivity and Born charges with their ground state (10 atoms, 3×3×3 k-mesh, further k-points of its own for the field's response): 32 s on 16 vCPUs (AMD EPYC).", "Together these used 10 vCPU-minutes."]}}